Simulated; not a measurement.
{"formula": "InGeTe3", "space_group": "R-3", "property": "point defect", "of": {"defect": "Se on Te's site"}, "method": {"name": "HSE06 supercell at one k-point, with the atoms held where r²SCAN+rVV10 left them after a search in PBEsol, and corrected for its size", "program": "VASP 6.6.1, with our DFT code for the band gap and the permittivities, and pydefect 0.10.1 for the correction", "known_error": "This sort of defect wasn't checked systematically, but donors' levels deeper than 0.1 eV were 0.3 eV from measured ones on average, and anion vacancies' 0.5 eV."}, "notes": ["Charges from +2 to −2 were calculated, in a supercell of 50 atoms whose images lie 10.9 Å apart. There, at one mean-value k-point, away from Γ, VASP relaxed 15 defect structures with PBEsol, and then, with r²SCAN+rVV10, the best at each charge that the defect held. A relaxation stops, often at its first step in the second functional, once it is predicted to gain under 4 meV more in the first or 8 meV in the second, and that gain is counted. One that runs out of steps may have up to 50 meV left. The size correction (after Kumagai and Oba) uses a static permittivity of 10 to 22 by axis.", "An electron that might trap itself beside it wasn't sought. Only the nearest neighbours are listed, so longer bonds may be left out.", "The remaining notes are on the crystal's structure and ground state.", "Without spin–orbit coupling, a narrow gap in r²SCAN+rVV10 of a compound of Sb, Te, Hg or Tl can be too wide as well as too narrow.", "With spin–orbit coupling a gap in r²SCAN+rVV10 is usually too narrow, so it needn't be nearer the real one than the gap without."], "values": {"host_band_gap_eV": 1.15, "stable_charges": [0], "transition_levels": []}, "structure": {"cell": {"a": 7.144, "c": 21.591}, "sites": [["In", "6c", 0, 0, 0.1664], ["Ge", "6c", 0, 0, 0.4442], ["Te", "18f", 0.0012, 0.348, 0.4119]], "relaxed_in": "r²SCAN+rVV10", "starting_structure": "a calculated one from the Open Quantum Materials Database"}, "ground_state": {"method": "r²SCAN+rVV10", "program": "our DFT code", "energy_above_hull_meV_per_atom": 0, "magnetic_order": "none"}, "notes_on_the_results": {"notes": ["VASP then ran HSE06 on one of the defect's structures and on the perfect cell, with the atoms held. Those are the states that were stable in r²SCAN or might become so, and the hybrid hasn't tested any other charge. The valence-band top is the perfect cell's highest level, moved by r²SCAN's step from its k-point to the true top, and the gap of 1.1 eV is HSE06's by our DFT code. These values leave out spin–orbit coupling, which narrows the ground state's gap by 0.16 eV.", "The defect is neutral at every Fermi level, with no level found in the gap. No positive state was found to be stable in the gap. No negative state was found to be stable in the gap.", "Counting from the valence-band top, the study from r²SCAN+rVV10's energies, in the same gap, has no level in the gap.", "At a charge of 0, it has 1 Ge at 2.39 Å and 2 In at 2.86 Å, where Te had 1 Ge at 2.58 Å and 2 In at 3.01 Å."]}, "run_times": {"this_property": ["Our DFT code, r²SCAN single point, 2 runs (10 atoms): 7 s (50 k-points) and 13 s (128 k-points) on 4 vCPUs (AMD EPYC).", "Our DFT code, r²SCAN single point with band energies, 2 runs (10 atoms, 81 k-points): 7 s (bands at 60 k-points) and 8 s (bands at 88 k-points) on 16 vCPUs (AMD EPYC).", "Our DFT code, r²SCAN single point with band energies, 5 runs (10 atoms): from 10 s (81 k-points, bands at 7 k-points) to 23 s (81 k-points, bands at 19 k-points) on 4 vCPUs, summing to 69 s.", "Our DFT code, HSE06 single point with band energies (10 atoms, 4×4×4 k-mesh, bands at 3 k-points): 1.7 min on 16 vCPUs (AMD EPYC).", "Our DFT code, r²SCAN DFPT Γ-point phonons, permittivity and Born charges with their ground state (10 atoms, 81 k-points, 9×9×9 k-mesh for the density and further k-points of its own for the field's response): 2.8 min on 16 vCPUs (AMD EPYC).", "pydefect, finite-size charge corrections, 12 runs: 2 to 3 s each on 4 vCPUs (AMD EPYC), summing to 25 s.", "Its runs, timed or not, include those on the perfect crystal, and the semilocal search for the defect's structures."]}}